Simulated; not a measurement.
{"formula": "BaAl(BO3)F2", "space_group": "P-62c", "property": "point defect", "of": {"defect": "Ba vacancy"}, "method": {"name": "r²SCAN supercell at one k-point, searched from several starting structures in PBEsol, corrected for its size, and set against HSE06's band edges", "program": "VASP 6.6.1, with our DFT code for the band edges and the permittivity, and pydefect 0.10.1 for the correction", "known_error": "This sort of defect wasn't checked systematically, but donors' levels deeper than 0.1 eV were 0.4 eV from measured ones on average, and anion vacancies' 0.6 eV, and localised holes were up to 0.8 eV too deep; formation energies were 0.5 eV off for Schottky and Frenkel pairs, nearly all in halides, and a like calculation of neutral oxygen vacancies was 0.8 eV off."}, "notes": ["Charges from +4 to −2 were calculated, in a supercell of 64 atoms whose images lie 9.8 Å apart. There, at one mean-value k-point, away from Γ, VASP relaxed 30 defect structures with PBEsol, and then, with r²SCAN, the best at each charge that the defect held. A relaxation stops, often at its first step in the second functional, once it is predicted to gain under 4 meV more in the first or 8 meV in the second, and that gain is counted. One that runs out of steps may have up to 50 meV left. The size correction (after Kumagai and Oba) uses a static permittivity of 8.7 to 9.3 by axis.", "The remaining notes are on the crystal's structure and ground state.", "The gap in r²SCAN is typically 20 to 30% too narrow, by our tests."], "caution": "Some of these results are doubtful; see the notes after them.", "structure": {"cell": {"a": 4.887, "c": 9.373}, "sites": [["Ba", "2a", 0, 0, 0], ["Al", "2c", "1/3", "2/3", 0.25], ["B", "2d", "2/3", "1/3", 0.25], ["O", "6h", 0.3829, 0.0555, 0.25], ["F", "4f", "1/3", "2/3", 0.0538]], "relaxed_in": "r²SCAN", "starting_structure": "a measured one from the Crystallography Open Database"}, "values": {"host_band_gap_eV": 8.3, "stable_charges": null, "transition_levels": [{"charges": "0/-1", "above_valence_band_eV": null, "below_conduction_band_eV": null}, {"charges": "-1/-2", "above_valence_band_eV": 2.28, "below_conduction_band_eV": 6.02, "kind": "hole localised at the defect"}], "formation_energy_with_fermi_level_at_valence_band_top_eV": {"+2": 5.17, "+1": 5.26, "0": null, "-1": 6.54, "-2": 8.81}, "formation_energy_with_fermi_level_in_mid_gap_eV": 0.51, "growth_for_these_energies": {"favours_the_defect": "most", "chemical_potentials_from_elements_at_0_K_eV": {"Ba": -6.61}, "in_equilibrium_with": ["O₂ gas at 1000 K and 1 bar", "solid Al₆(BO₃)₅F₃ from the Materials Project", "solid Ba₃Al₂F₁₂ from the Materials Project", "solid BaB₄O₇ from the Materials Project"]}, "opposite_growth": {"chemical_potentials_from_elements_at_0_K_eV": {"Ba": -2.46}, "in_equilibrium_with": ["solid BaF₂ from the Materials Project", "solid Ba₃B₆O₁₁F₂ from the Materials Project", "solid BaB₆ from the Materials Project", "solid Ba₇Al₆₄O₁₀₃ from the Materials Project"], "adds_to_formation_energy_eV": 4.15}, "unpaired_electrons": {"-1": 1, "-2": 0}, "capture_of_a_carrier": {"charge_before": -1, "captures": "electron", "zero_phonon_line_eV": 6.03, "relaxation_energy_eV": 1.61, "mean_phonon_energy_meV": 94, "huang_rhys_factor": 17.2, "classical_barrier_to_nonradiative_capture_eV": 3.02, "emission_peak_if_radiative_eV": 4.41, "emission_width_at_300_K_eV": 0.94}}, "ground_state": {"method": "r²SCAN", "program": "our DFT code", "energy_above_hull_meV_per_atom": 0, "magnetic_order": "none"}, "notes_on_the_results": {"notes": ["Aligned by the mean electrostatic potential, HSE06's valence-band top lies 0.91 eV below r²SCAN's, and its conduction-band bottom 0.21 eV above r²SCAN's, whose gap is 7.18 eV with the supercell's settings. Unless it is said below, a deep level stays put while those edges move, so its depth changes by that edge's shift.", "The level (0/−1) isn't given: a further hole may well be held like the one before it, but this method can't show how deeply. At the level (−1/−2) the hole is localised on a single O (one with 1 Al, 1 B and 1 Ba neighbours). Its energy is taken from the orbital that it empties, in the distorted cell with that orbital filled, since r²SCAN would spread it out, and moves with the valence-band top from r²SCAN to HSE06.", "At a charge of −2, its 6 nearest F (at first 2.87 Å away) move about 0.15 Å outwards, and its 6 nearest O (at first 2.93 Å away) move about 0.1 Å outwards. At a charge of +1, with one unpaired electron and 78% of the atoms' spin on one O, one O atom nearby moves 2.6 Å, into the empty site, and then has 1 O at 1.37 Å. At a charge of +2, one O atom nearby moves 2.5 Å, and then has 2 O at 1.46 to 1.52 Å. At a charge of −1 the defect has the localised hole. 75% of its orbital is on one O, with 8% on one F and 7% on another O nearby. The first O's bond to B, of 1.35 Å, lengthens by 0.08 Å, its bond to Al, of 1.77 Å, lengthens by 0.12 Å, and its bond to Ba, of 2.84 Å, lengthens by 0.12 Å. Farther out, one F at 2.52 Å moves most, by 0.25 Å inwards.", "At a charge of −1 the defect can capture an electron from the conduction-band bottom, which frees 6.03 eV. The atoms then move, by 3.0 amu^½ Å in mass-weighted distance, and give 1.61 eV to phonons, so the emission peaks at 4.41 eV. Of that relaxation, 0.52 eV is the correction for the cell's size, mostly for the ions' polarisation beyond it. The motion and its forces are only those within the cell. By the forces that set off that motion, the phonons' mean energy is 94 meV, and so the Huang–Rhys factor is 17. That makes the band 0.92 eV wide at half its height in the cold, and 0.94 eV at 300 K. The two states' parabolas cross 3.0 eV up, which is the classical barrier to capture without light. Any error in HSE06's gap passes into these energies. Stiff modes rule the phonons' mean energy, so the Huang–Rhys factor is a lower bound. The electron is taken from its band's edge, though by this method it first traps itself in this crystal, by 1.10 eV, which would lower the zero-phonon line by as much. In our tests in GaN, this method's emission peaks were 0.15 to 0.9 eV too low.", "At a charge of +4, +2 and 0 at least one starting structure didn't settle, or rearranged the whole cell, and is left out. At a charge of 0 or above, the vacancy's holes can bond the anions around it in many ways. So further starting structures brought those anions together, or moved one towards the empty site. The most promising new structures, if any, were also relaxed in r²SCAN, and count where it finds them clearly lower. A still lower one isn't ruled out.", "Where this defect's charge is +2 or +1, an atom has left its site, or a carrier lies some way off, so the defect has no clear centre. The size correction's point charge is then put at whichever of several places, among the defect's parts, makes the correction largest. One point charge describes so extended a defect only roughly, so those energies and their levels are less sure.", "These further numbers aren't settled. By r²SCAN's own states, at +3, +2, +1, 0, −1 and −2, without the trapped one, the metastable (0/−1) lies 1.06 eV above the valence-band top, and (+1/−2) lies 1.18 eV above the valence-band top. A carrier in a wide orbital is counted from its band edge there, and moves with it from r²SCAN to HSE06. The energy of so spread a hole depends on the cell. At its one k-point, the perfect crystal's highest filled level lies 0.03 eV below the valence-band top.", "By this method a hole also traps itself in the perfect crystal, by 1.19 eV, so no more than the rest of its depth binds it to the defect. Whether a charge more positive than 0 is stable isn't known, since that turns on an energy that this method can't give.", "These numbers aren't settled, and are only for information. The charges that came out stable are +2, +1, −1 and −2. With the Fermi level at the valence-band top, the formation energy came out at 6.29 eV or less at a charge of 0. A bound isn't a run's energy, but that of the next charge with a weakly bound carrier added. Counted from the valence-band top, the runs put the level (+2/+1) at 0.09 eV and the level (+1/−1) at 0.64 eV.", "F₂ and O₂ are taken as no richer than at 1000 K and 1 bar, and all else is at 0 K. With the Fermi level less than 3.89 eV below the conduction-band bottom its energy is below zero, so it would form until it had pushed the Fermi level back.", "The size correction reaches 1.6 eV, so the energy at a charge of −2 is less sure. Only the nearest neighbours are listed, so longer bonds may be left out. HSE06 often makes so wide a gap too narrow, by a few tenths of an eV or, in the widest, by over 2 eV, so levels may lie further from one edge or both than is given, and one just inside the true gap may be missed. The edges' error also passes into the formation energies of charged states, and of those with a shallow or localised carrier.", "The remaining notes are on the crystal's structure and ground state.", "The crystal's relaxation began in space group P-6 with 16 atoms in the primitive cell, and ended within 0.03 Å of the higher symmetry of space group P-62c."]}, "run_times": {"this_property": ["Our DFT code, r²SCAN single point (16 atoms, 75 k-points): 14 s on 4 vCPUs (AMD EPYC).", "Our DFT code, HSE06 single point with band energies (16 atoms, 32 k-points, bands at 2 k-points): 30 s on 16 vCPUs (AMD EPYC).", "Our DFT code, r²SCAN single point with band energies (16 atoms, 108 k-points, bands at 4 k-points): 13 s on 4 vCPUs (AMD EPYC).", "Our DFT code, r²SCAN DFPT Γ-point phonons, permittivity and Born charges with their ground state (16 atoms, 75 k-points, further k-points of its own for the field's response): 26 s on 16 vCPUs (AMD EPYC).", "pydefect, finite-size charge corrections, 30 runs: 1 to 4 s each on 4 vCPUs (AMD EPYC), summing to 76 s.", "Its runs, timed or not, include those on the perfect crystal, and any on an element, but not those behind its hull of competing phases."]}}